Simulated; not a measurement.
{"formula": "La2CrNi3As4", "space_group": "P-4m2", "property": "magnetocrystalline anisotropy and orbital moments", "method": {"name": "r²SCAN with spin–orbit coupling, in the projected form, by second variation, summed by tetrahedra", "program": "dft", "known_error": "On 20 ferromagnetic metals in our tests, given their measured structures and orders, it had the measured easy direction for 16 and the anisotropy constant within a factor of two for 10, but another order can reverse its sign. r²SCAN has no unique form for spins that can tilt. On 60 random magnets with small cells, in the DFT code but with smearing, older PAW data and coarser k-meshes, the spin–orbit part in its multicollinear form, which we trust less, differed from the projected form's by a median of 21%, and had the other sign for 6. In the projected form, second variation came within 10% of self-consistent runs for 56 of the 58 of those that had both."}, "notes": ["The anisotropy is for 0 K, and includes the dipolar energy. We haven't tested the orbital moments against measurements.", "An element's sites are numbered as they come in the structure.", "The remaining notes are on the crystal's structure and ground state.", "r²SCAN can give a metal moments that are too large, or that the real one lacks, and can choose the wrong order."], "structure": {"cell": {"a": 4.279, "c": 9.686}, "sites": [["La", "2g", 0, 0.5, 0.2582], ["Cr", "1a", 0, 0, 0], ["Ni", "1b", 0.5, 0.5, 0], ["Ni", "2g", 0, 0.5, 0.6092], ["As", "1c", 0.5, 0.5, 0.5], ["As", "1d", 0, 0, 0.5], ["As", "2g", 0, 0.5, 0.8616]], "relaxed_in": "r²SCAN", "starting_structure": "a calculated one from the Alexandria database"}, "values": {"anisotropy_constant_MJ_per_m3": -0.2, "anisotropy_energy_meV_per_magnetic_atom": -0.22, "easy_plane_at_right_angles_to": "c", "direction_is_clear_of_the_k_point_error": true, "field_that_turns_it_out_of_the_plane_T": 2.0, "spin_magnetisation_T": 0.24, "orbital_moments_μB": {"spins along c": {"La": -0.005, "Cr": -0.016, "Ni1": 0.009, "Ni2": 0.005}, "spins along a": {"La": -0.004, "Cr": -0.013, "Ni1": 0.012, "Ni2": 0.007}}}, "ground_state": {"method": "r²SCAN", "program": "dft", "energy_above_hull_meV_per_atom": null, "magnetic_order": "ferromagnetic"}, "notes_on_the_results": {"notes": ["Spin–orbit coupling is added to the collinear state by second variation. In r²SCAN the spin moments within atomic spheres are La 0.07, Cr 3.34, Ni1 −0.04, Ni2 −0.10, As3 −0.08 μB.", "The spins lie in the plane at right angles to c. Along c they cost 0.217 meV per magnetic atom more, so K = −0.196 MJ/m³, to within about 0.026 from the k-points and how they are summed.", "In meV per magnetic atom, the energy along a less that along c is made of −0.169 from spin–orbit coupling in second variation with smearing, −0.015 from removing the smearing and −0.033 from the dipolar fields between the atoms (without a sample's shape). Half the change in each element's spin–orbit energy is La −0.013, Cr +0.045, Ni −0.100, As −0.098. That splits what two elements cause together equally between them, and would add up to the first part if second order were exact.", "Orbital moments are means over a site's atoms, projected on orthogonalised (Löwdin) atomic orbitals, in second variation, and positive where parallel to the atom's spin.", "As a magnet it has no easy axis, and so no magnetic hardness.", "The dipolar part is summed over the spin density of the run without spin–orbit coupling. It leaves out each atom's field on itself, taking an atom to be all the points that lie nearest to it. With touching spheres as the atoms, it would be −0.026 meV per magnetic atom, in place of −0.033.", "In its projected form, r²SCAN sees the spin density only along the direction that is being tested, so a tilt of the spins away from that direction has no exchange field.", "The finest k-mesh has 1,728 points. The directions' energies are summed on it by tetrahedra, which have no smearing but converge more slowly with the k-mesh. The density, the spin and orbital moments and the elements' shares have a Gaussian smearing of 0.1 eV. The PAW data and the cutoff, of 528 eV, are the defaults of the DFT code.", "The remaining notes are on the crystal's structure and ground state.", "The energy above the hull isn't given."]}, "run_times": {"this_property": ["r²SCAN single point (10 atoms, 216 k-points, spin-polarised): 45 s on 4 vCPUs (Intel Xeon).", "NumPy and SciPy, dipolar sum over the spin density: 8 s on 4 vCPUs (Intel Xeon).", "r²SCAN single point with force-theorem magnetic anisotropy, continued from the converged state (10 atoms, 216 k-points, 1,728-point k-mesh for the non-self-consistent bands, spin-polarised): 5.3 min on 4 vCPUs (Intel Xeon).", "Together these used 25 vCPU-minutes."]}}